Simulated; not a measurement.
{"formula": "Zn2SeS", "space_group": "P3m1", "property": "point defect", "of": {"defect": "S on Se's site"}, "method": {"name": "HSE06 supercell at one k-point, with the atoms held where r²SCAN left them after a search in PBEsol, and corrected for its size", "program": "VASP 6.6.1, with our DFT code for the band gap and the permittivities, and pydefect 0.10.1 for the correction", "known_error": "This sort of defect wasn't checked systematically, but donors' levels deeper than 0.1 eV were 0.3 eV from measured ones on average, and anion vacancies' 0.5 eV."}, "notes": ["Charges from +2 to −2 were calculated, in a supercell of 48 atoms whose images lie 10.1 Å apart. There, at one mean-value k-point, away from Γ, VASP relaxed 15 defect structures with PBEsol, and then, with r²SCAN, the best at each charge that the defect held. A relaxation stops, often at its first step in the second functional, once it is predicted to gain under 4 meV more in the first or 8 meV in the second, and that gain is counted. One that runs out of steps may have up to 50 meV left. The size correction (after Kumagai and Oba) uses a static permittivity of 8.7 to 9.2 by axis.", "VASP then ran HSE06 on one of the defect's structures and on the perfect cell, with the atoms held. Those are the states that were stable in r²SCAN or might become so, and the hybrid hasn't tested any other charge. The valence-band top is the perfect cell's highest level, moved by r²SCAN's step from its k-point to the true top, and the gap of 2.7 eV is HSE06's by our DFT code.", "An electron that might trap itself beside it wasn't sought. Only the nearest neighbours are listed, so longer bonds may be left out.", "The remaining notes are on the crystal's structure and ground state.", "The gap in r²SCAN is typically 20 to 30% too narrow, by our tests."], "caution": "Some of these results are doubtful; see the notes after them.", "structure": {"cell": {"a": 3.903, "c": 6.411}, "sites": [["Zn", "1a", 0, 0, 0], ["Zn", "1b", "1/3", "2/3", 0.4775], ["Se", "1a", 0, 0, 0.6166], ["S", "1b", "1/3", "2/3", 0.1136]], "relaxed_in": "r²SCAN", "starting_structure": "a calculated one from the Open Quantum Materials Database"}, "values": {"host_band_gap_eV": 2.66, "stable_charges": [0], "transition_levels": []}, "ground_state": {"method": "r²SCAN", "program": "our DFT code", "energy_above_hull_meV_per_atom": 16, "magnetic_order": "none"}, "notes_on_the_results": {"notes": ["The defect is neutral at every Fermi level, with no level found in the gap. No positive state was found to be stable in the gap. No negative state was found to be stable in the gap.", "Counting from the valence-band top, the study from r²SCAN's energies, in the same gap, has no level in the gap.", "At a charge of 0, it has 4 Zn at 2.33 to 2.37 Å, where Se had 4 Zn at 2.42 to 2.46 Å.", "HSE06 often makes so wide a gap too narrow, by a few tenths of an eV or, in the widest, by over 2 eV, so levels may lie further from one edge or both than is given, and one just inside the true gap may be missed.", "The remaining notes are on the crystal's structure and ground state.", "Another structure of this formula, one from the Materials Project in space group P-4m2, lies 6 meV per atom below the crystal."]}, "run_times": {"this_property": ["Our DFT code, r²SCAN single point (4 atoms, 144 k-points): 4 s on 4 vCPUs (AMD EPYC).", "Our DFT code, HSE06 single point (4 atoms, 144 k-points): 11 s on 16 vCPUs (AMD EPYC).", "Our DFT code, r²SCAN single point with band energies (4 atoms, 288 k-points, bands at 4 k-points): 7 s on 4 vCPUs (AMD EPYC).", "Our DFT code, r²SCAN DFPT Γ-point phonons, permittivity and Born charges with their ground state (4 atoms, 240 k-points, further k-points of its own for the field's response): 36 s on 4 vCPUs (AMD EPYC).", "pydefect, finite-size charge corrections, 14 runs: 2 to 3 s each on 4 vCPUs (AMD EPYC), summing to 41 s.", "Its runs, timed or not, include those on the perfect crystal, and the semilocal search for the defect's structures."]}}